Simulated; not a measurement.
{"formula": "BaGaF5", "space_group": "P2_12_12_1", "property": "point defect", "of": {"defect": "interstitial Ga"}, "method": {"name": "DD-RSH-CAM supercell at one k-point, with the atoms held where r²SCAN left them after a search in PBEsol, and corrected for its size", "program": "VASP 6.6.1, with our DFT code for the band gap and the permittivities, and pydefect 0.10.1 for the correction"}, "notes": ["Charges from +3 to +1 were calculated, in a supercell of 112 atoms whose images lie 11.4 Å apart. There, at one mean-value k-point, away from Γ, VASP relaxed eight defect structures with PBEsol, and then, with r²SCAN, the best at each charge that the defect held. A relaxation stops, often at its first step in the second functional, once it is predicted to gain under 4 meV more in the first or 8 meV in the second, and that gain is counted. One that runs out of steps may have up to 50 meV left. The size correction (after Kumagai and Oba) uses a static permittivity of 8.8 to 9.1 by axis.", "Only its likeliest places were calculated, so a lower one may have been missed. Only the nearest neighbours are listed, so longer bonds may be left out.", "In our tests on seven alkali halides, DD-RSH-CAM's gap was within 0.45 eV of the measured one in five, and 0.8 and 1.3 eV too wide in the two fluorides. So this gap may be too wide, and levels may lie nearer one edge or both than is given.", "The remaining notes are on the crystal's structure and ground state.", "The gap of a halide in r²SCAN is typically 25 to 35% too narrow, by our tests."], "caution": "Some of these results are doubtful; see the notes after them.", "structure": {"cell": {"a": 4.93, "b": 5.679, "c": 13.933}, "sites": [["Ba", "4a", 0.2243, 0.1561, 0.1586], ["Ga", "4a", 0.1802, 0.1428, 0.4152], ["F", "4a", 0.0158, 0.8619, 0.002], ["F", "4a", 0.0356, 0.8945, 0.4846], ["F", "4a", 0.1189, 0.648, 0.1701], ["F", "4a", 0.1612, 0.0731, 0.8295], ["F", "4a", 0.1905, 0.6018, 0.8447]], "relaxed_in": "r²SCAN", "starting_structure": "a measured one from the Crystallography Open Database"}, "values": {"host_band_gap_eV": 12.45, "stable_charges": [3, 1, 0], "further_charges_may_be_stable": true, "transition_levels": [{"charges": "+3/+1", "above_valence_band_eV": 7.74, "below_conduction_band_eV": 4.71}, {"charges": "+1/0", "above_valence_band_eV": null, "below_conduction_band_eV": null}]}, "ground_state": {"method": "r²SCAN", "program": "our DFT code", "energy_above_hull_meV_per_atom": 0, "magnetic_order": "none"}, "notes_on_the_results": {"notes": ["VASP then ran DD-RSH-CAM on three of the defect's structures and on the perfect cell, with the atoms held. Those are the states that were stable in r²SCAN or might become so, and the hybrid hasn't tested any other charge. The valence-band top is the perfect cell's highest level, moved by r²SCAN's step from its k-point to the true top, and the gap of 12.5 eV is DD-RSH-CAM's by our DFT code. DD-RSH-CAM's share of exact exchange falls from 100% at short range to 43% at long range, which is the inverse of the crystal's electronic permittivity, and is half way between at 0.3 Å.", "As the Fermi level rises through the gap, the defect's charge goes from +3 to +1, then 0. (+3/+1) lies 7.74 eV above the valence-band top and 4.71 eV below the conduction-band bottom. It takes more than one electron at once (negative U), and there the charge +2 lies 0.11 eV higher. (+1/0) isn't settled: at a charge of 0, its electron might trap itself in so polar a crystal, and no distortion that would trap it was calculated. It isn't known whether the defect can turn negative.", "Counting from the valence-band top, the study from r²SCAN's energies, in HSE06's gap of 8.5 eV, has (+3/+2) at 4.63 eV; (+2/+1) at 4.63 eV; (+1/0) not settled. That puts (+3/+2) 3.91 eV and (+2/+1) 3.91 eV below HSE06's conduction-band bottom.", "At a charge of +3, it has 5 F at 1.78 to 1.89 Å, and one Ba atom has moved 0.9 Å away from it. At a charge of +1, it has 5 F at 2.06 to 2.36 Å.", "At a charge of +3, DD-RSH-CAM leaves a force of 1.2 eV/Å, net of any in the perfect cell, on an atom, so that state might gain up to some tenths of an eV by relaxing.", "The remaining notes are on the crystal's structure and ground state.", "Learned potentials relaxed some other structures of this formula and put them higher, and DFT didn't calculate them, so one may still be lower."], "on_the_method": {"known_error": "This sort of defect wasn't checked systematically, but donors' levels deeper than 0.1 eV were 0.4 eV from measured ones on average, and anion vacancies' 0.2 eV."}}, "run_times": {"this_property": ["Our DFT code, r²SCAN DFPT permittivity and Born charges with their ground state (28 atoms, 24 k-points, further k-points of its own for the field's response): 21 s on 16 vCPUs (AMD EPYC).", "Our DFT code, RPA@r²SCAN dielectric matrix at one q-point with its ground state (28 atoms, 2 k-points, 1,627 empty bands, 150 eV screening cutoff): 2.4 min on 16 vCPUs (Intel Xeon).", "Our DFT code, DD-RSH-CAM single point (28 atoms, 18 k-points): 2.2 min on 16 vCPUs (AMD EPYC).", "Our DFT code, DD-RSH-CAM's screened stand-in single point with band energies (28 atoms, 18 k-points, bands at 1 k-point): 2.1 min on 16 vCPUs (AMD EPYC).", "Our DFT code, r²SCAN single point (28 atoms, 24 k-points): 24 s on 4 vCPUs (AMD EPYC).", "Our DFT code, HSE06 single point with band energies (28 atoms, 18 k-points, bands at 1 k-point): 2.1 min on 16 vCPUs (AMD EPYC).", "Our DFT code, r²SCAN single point with band energies (28 atoms, 64 k-points, bands at 4 k-points): 36 s on 4 vCPUs (AMD EPYC).", "Our DFT code, r²SCAN DFPT Γ-point phonons, permittivity and Born charges with their ground state (28 atoms, 24 k-points, further k-points of its own for the field's response): 1.9 min on 16 vCPUs (AMD EPYC).", "pydefect, finite-size charge corrections, 14 runs: 2 to 3 s each on 4 vCPUs, summing to 37 s.", "Its runs, timed or not, include those on the perfect crystal, and the semilocal search for the defect's structures."]}}